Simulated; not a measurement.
{"material": "amorphous SiO₂/largely crystalline HfO₂ with an oxide layer of 75% Ca and 25% Na", "family": "dipole layers between amorphous silica and largely crystalline hafnia", "design": {"dopant": "Ca", "codopant": "Na", "share": 25}, "added_cations_1e14_per_cm2": {"Ca": 5.44, "Na": 1.81}, "method": "Learned potentials made this structure. NEP89 quenched the two films, and PET-MAD relaxed them, and then, with every mass set to 25 u, melted the middle of the stack at 5000 K, held it at 3200 K for 4.5 ps, cooled it to 1400 K in 9 ps and then to 100 K, and relaxed it. r²SCAN at 500 eV (PAW, Γ point, dipole correction) then relaxed it for up to 12 steps, towards 0.12 eV/Å. Atoms tagged 0 stayed where the potentials put them, and those tagged 2 moved as one body. The undoped stacks' and crystalline oxides' values were calculated beforehand in the DFT code, with the same PAW files. A threshold shift is the vacuum step of a blank, which is the same stack with a layer of HfO₂, less this stack's.", "check_against_measurements": "This method missed its check: for six elements, differences between mean shifts were 0.32 V off, where 0.25 was allowed and predicting no change gives 0.44. That supports a large change's direction, and not its size. The other quantities are unchecked. No measured shift was compared for Ca. No measured shift was compared for Na.", "limits": "There is no silicon channel, gate metal or fixed charge, and the layer was put at the interface by hand. The potentials have no explicit long-range electrostatics. PET-MAD's energies favour large dipoles more than r²SCAN's do, so it probably exaggerates differences between layers. The slab's free faces can set its gap. The melt's height is fixed by an assumed volume for each oxide, which the added thickness mostly repeats.", "note": "This is one small glass. Its step scatters from glass to glass by 0.6 to 1.2 V, depending on the layer, so only the mean of many is a prediction. A state's shares are as the DFT code divides it among the atoms, and another division would give other shares.", "zero_of_the_shifts": "The blank only adds HfO₂ to HfO₂, which should shift nothing, yet its vacuum step lies 0.26 ± 0.05 V from that of the stack with no layer, for an unknown cause. So the zero of these shifts is unsure by about that much, and those from the blank were mostly more negative than the measured ones.", "threshold_shift_of_all_cells_V": {"mean": -1.138, "standard_error": 0.086, "cells": 128, "mean_from_the_stack_with_no_layer": -0.874}, "r2SCAN": {"vacuum_step_hafnia_less_silica_eV": 1.112, "slab_gap_eV": 2.751, "highest_filled_state_shares": {"Si": 0.0, "O": 0.94, "Hf": 0.06, "Na": 0.0, "Ca": 0.0}, "lowest_empty_state_shares": {"Si": 0.3, "O": 0.68, "Hf": 0.0, "Na": 0.01, "Ca": 0.01}, "threshold_shift_V": -3.134, "largest_force_left_eV_per_angstrom": 0.091, "dopants": {"Ca": {"effective_coordination_number": 4.94, "oxygen_bond_angstrom": 2.316, "share_of_its_oxygens_on_Si": 0.55, "share_of_its_oxygens_on_Hf": 0.73}, "Na": {"effective_coordination_number": 5.59, "oxygen_bond_angstrom": 2.411, "share_of_its_oxygens_on_Si": 0.92, "share_of_its_oxygens_on_Hf": 0.33}}, "Si_O_Si_bridges": 41, "oxygens_on_one_Si": 14, "O_O_bonds": 0}, "structure_from_the_learned_potentials": {"cell_angstrom": [10.5, 10.5, 29.0], "elements": "Si O Si O Si O Si Si O O O Si O Si O O O Si O O O O Si O Si O O O O Si O O O O O O Si Si Si Si Si O O O O O Si O O O O O O O O O Si O O O Si Si O O O Si O Si O O Si Si O O Hf Hf O O Hf O Hf O O O O Hf Hf O Hf O Hf O O Hf O O O O O Hf O Hf O O O O Hf O O O O Hf O O Hf O O Hf Hf O O Hf O Hf Hf O Hf O O O Hf O O O Hf O O O O O O Hf Hf O Na Ca Ca O O Ca Na Ca O O O Ca Ca O O", "tags": "010100001111110111111101100110010010111010000111100000100001010011010010121221122121122112221112211121211111221211112211122212121221221222121222111111111111111", "positions_angstrom": [[3.743, 9.258, 7.504], [4.871, 3.886, 10.981], [0.996, 9.025, 6.663], [3.137, 0.81, 12.49], [5.669, 6.847, 7.67], [3.729, 0.395, 7.718], [1.188, 6.043, 6.343], [9.689, 3.949, 6.112], [3.052, 6.974, 14.137], [1.556, 7.236, 10.286], [8.904, 1.593, 12.926], [8.765, 1.053, 9.534], [2.545, 5.512, 11.929], [1.868, 5.585, 10.483], [6.398, 7.084, 9.095], [1.57, 6.971, 17.473], [3.769, 3.15, 17.602], [6.116, 4.392, 11.941], [0.406, 4.868, 10.19], [8.875, 10.157, 10.283], [6.815, 2.871, 12.079], [2.862, 4.633, 9.566], [3.985, 4.706, 6.465], [7.114, 10.5, 12.129], [9.913, 2.371, 11.895], [5.349, 4.508, 5.539], [6.988, 3.467, 7.373], [9.047, 2.364, 10.484], [10.46, 3.641, 12.623], [10.188, 5.199, 8.778], [9.614, 4.097, 7.739], [9.467, 9.285, 12.769], [8.946, 6.193, 9.062], [3.477, 3.138, 6.703], [0.084, 5.234, 16.288], [4.702, 2.614, 8.785], [3.32, 0.038, 13.93], [2.335, 5.66, 13.564], [3.757, 3.328, 9.965], [4.295, 1.884, 7.4], [7.266, 1.486, 12.87], [2.595, 9.152, 6.355], [4.532, 5.652, 7.715], [8.241, 4.316, 5.407], [0.747, 9.041, 8.273], [2.735, 2.107, 10.346], [0.154, 6.796, 16.737], [7.893, 7.898, 11.084], [0.713, 5.918, 13.704], [8.18, 1.117, 6.368], [0.695, 7.567, 5.996], [9.844, 1.242, 8.378], [0.072, 10.287, 6.175], [0.232, 5.026, 5.526], [1.818, 9.926, 10.591], [2.716, 5.594, 5.94], [6.854, 4.629, 6.221], [5.634, 1.477, 6.588], [7.288, 1.22, 8.779], [6.632, 1.568, 14.337], [9.772, 1.103, 6.726], [8.33, 9.419, 11.665], [5.046, 8.304, 7.168], [3.22, 8.6, 8.897], [7.139, 5.28, 10.901], [7.645, 6.633, 10.066], [6.85, 6.189, 6.731], [1.753, 8.686, 9.538], [0.929, 5.877, 7.954], [10.278, 2.436, 5.928], [2.119, 0.903, 11.262], [7.044, 1.832, 7.283], [6.748, 6.236, 18.055], [2.93, 3.009, 21.581], [2.504, 1.734, 16.742], [1.681, 6.501, 23.167], [5.784, 4.756, 23.591], [0.016, 8.004, 15.585], [7.981, 9.891, 19.544], [0.535, 4.752, 23.593], [1.682, 3.004, 23.167], [6.722, 0.932, 19.321], [8.18, 3.003, 21.581], [8.626, 2.672, 17.745], [8.682, 0.305, 15.788], [9.593, 8.252, 22.063], [6.932, 3.004, 23.168], [1.001, 2.292, 15.528], [2.862, 3.126, 19.508], [0.537, 8.252, 23.587], [4.344, 8.256, 22.063], [5.459, 10.005, 21.778], [6.474, 3.939, 19.377], [5.366, 4.608, 18.0], [7.322, 9.239, 17.618], [0.537, 1.254, 23.59], [8.178, 6.507, 21.58], [3.681, 1.25, 19.944], [4.858, 8.512, 16.487], [8.578, 8.809, 16.128], [2.978, 4.757, 23.539], [8.304, 6.654, 19.426], [0.207, 6.5, 21.778], [2.511, 4.257, 14.329], [4.155, 6.366, 17.98], [4.236, 8.51, 19.667], [7.789, 2.443, 15.981], [1.692, 8.284, 19.716], [0.209, 3.004, 21.777], [2.928, 10.003, 21.579], [2.572, 10.356, 17.49], [9.594, 4.752, 22.064], [4.099, 4.747, 19.91], [9.186, 4.859, 19.856], [2.786, 9.874, 19.472], [1.593, 4.798, 19.386], [8.229, 1.257, 23.539], [1.68, 10.002, 23.164], [5.587, 7.894, 18.213], [6.848, 8.17, 19.848], [7.246, 8.338, 14.89], [9.594, 1.254, 22.063], [5.786, 1.254, 23.592], [6.93, 6.505, 23.166], [7.808, 2.53, 19.556], [2.979, 8.254, 23.538], [2.588, 6.5, 19.332], [2.978, 1.256, 23.532], [9.273, 7.142, 17.546], [8.226, 4.755, 23.536], [4.344, 4.755, 22.064], [8.966, 3.464, 14.933], [8.229, 8.254, 23.539], [8.178, 10.006, 21.582], [0.356, 4.068, 14.616], [5.458, 3.004, 21.779], [2.929, 6.504, 21.58], [5.787, 8.257, 23.59], [4.486, 9.452, 13.854], [0.205, 10.003, 21.777], [6.235, 3.618, 16.417], [4.346, 1.254, 22.061], [6.932, 10.004, 23.168], [5.458, 6.506, 21.776], [4.699, 3.366, 14.629], [10.454, 3.9, 18.188], [0.741, 8.087, 13.33], [0.635, 1.301, 11.769], [1.862, 9.878, 14.301], [2.684, 8.405, 16.07], [6.942, 3.36, 9.662], [5.843, 10.196, 15.485], [9.37, 8.308, 19.95], [3.731, 1.116, 15.118], [1.446, 2.222, 18.395], [10.407, 0.58, 14.361], [5.332, 7.315, 14.185], [9.285, 1.076, 19.983], [5.695, 5.167, 13.229]]}, "structure_after_r2SCAN": {"cell_angstrom": [10.5, 10.5, 29.0], "elements": "Si O Si O Si O Si Si O O O Si O Si O O O Si O O O O Si O Si O O O O Si O O O O O O Si Si Si Si Si O O O O O Si O O O O O O O O O Si O O O Si Si O O O Si O Si O O Si Si O O Hf Hf O O Hf O Hf O O O O Hf Hf O Hf O Hf O O Hf O O O O O Hf O Hf O O O O Hf O O O O Hf O O Hf O O Hf Hf O O Hf O Hf Hf O Hf O O O Hf O O O Hf O O O O O O Hf Hf O Na Ca Ca O O Ca Na Ca O O O Ca Ca O O", "tags": "010100001111110111111101100110010010111010000111100000100001010011010010121221122121122112221112211121211111221211112211122212121221221222121222111111111111111", "positions_angstrom": [[3.743, 9.258, 7.504], [4.851, 3.855, 10.986], [0.996, 9.025, 6.663], [2.998, 0.748, 12.574], [5.669, 6.847, 7.67], [3.729, 0.395, 7.718], [1.188, 6.043, 6.343], [9.689, 3.949, 6.112], [2.83, 6.804, 14.188], [1.565, 7.188, 10.249], [8.801, 1.434, 12.907], [8.754, 1.007, 9.527], [2.436, 5.418, 11.952], [1.845, 5.536, 10.486], [6.398, 7.084, 9.095], [1.231, 6.76, 17.489], [3.415, 2.83, 17.633], [6.094, 4.331, 11.968], [0.385, 4.83, 10.178], [8.862, 10.086, 10.227], [6.779, 2.804, 12.07], [2.844, 4.584, 9.568], [3.985, 4.706, 6.465], [7.016, 10.437, 11.986], [9.796, 2.27, 11.911], [5.349, 4.508, 5.539], [6.988, 3.467, 7.373], [8.963, 2.306, 10.485], [10.232, 3.581, 12.62], [10.188, 5.199, 8.778], [9.614, 4.097, 7.739], [9.358, 9.228, 12.741], [8.946, 6.193, 9.062], [3.477, 3.138, 6.703], [-0.192, 5.038, 16.257], [4.702, 2.614, 8.785], [3.124, -0.145, 13.96], [2.135, 5.495, 13.589], [3.74, 3.282, 9.99], [4.295, 1.884, 7.4], [7.153, 1.371, 12.828], [2.595, 9.152, 6.355], [4.532, 5.652, 7.715], [8.241, 4.316, 5.407], [0.747, 9.041, 8.273], [2.757, 2.04, 10.379], [-0.177, 6.589, 16.752], [7.862, 7.847, 11.058], [0.521, 5.747, 13.709], [8.18, 1.117, 6.368], [0.695, 7.567, 5.996], [9.844, 1.242, 8.378], [0.072, 10.287, 6.175], [0.232, 5.026, 5.526], [1.796, 9.898, 10.588], [2.716, 5.594, 5.94], [6.854, 4.629, 6.221], [5.634, 1.477, 6.588], [7.288, 1.22, 8.779], [6.437, 1.369, 14.25], [9.772, 1.103, 6.726], [8.258, 9.371, 11.608], [5.046, 8.304, 7.168], [3.22, 8.6, 8.897], [7.104, 5.233, 10.891], [7.625, 6.582, 10.068], [6.85, 6.189, 6.731], [1.752, 8.663, 9.547], [0.929, 5.877, 7.954], [10.278, 2.436, 5.928], [2.061, 0.865, 11.291], [7.044, 1.832, 7.283], [6.361, 5.936, 18.019], [2.444, 2.69, 21.588], [2.174, 1.452, 16.773], [1.195, 6.182, 23.175], [5.298, 4.437, 23.598], [-0.284, 7.82, 15.613], [7.53, 9.606, 19.563], [0.049, 4.433, 23.601], [1.196, 2.685, 23.174], [6.299, 0.663, 19.262], [7.693, 2.684, 21.589], [8.268, 2.432, 17.754], [8.356, 0.104, 15.84], [9.107, 7.932, 22.07], [6.445, 2.685, 23.175], [0.782, 2.074, 15.439], [2.431, 2.842, 19.523], [0.051, 7.933, 23.595], [3.858, 7.937, 22.07], [4.972, 9.686, 21.785], [6.056, 3.645, 19.376], [4.962, 4.304, 17.994], [6.942, 8.955, 17.612], [0.05, 0.935, 23.598], [7.692, 6.188, 21.588], [3.21, 0.94, 19.939], [4.567, 8.252, 16.428], [8.264, 8.596, 16.188], [2.492, 4.438, 23.547], [7.862, 6.346, 19.44], [-0.279, 6.181, 21.785], [2.312, 4.065, 14.292], [3.768, 6.063, 17.948], [3.762, 8.18, 19.611], [7.502, 2.247, 15.976], [1.232, 7.978, 19.754], [-0.277, 2.685, 21.784], [2.442, 9.684, 21.587], [2.169, 10.061, 17.488], [9.108, 4.433, 22.072], [3.673, 4.445, 19.903], [8.736, 4.543, 19.854], [2.322, 9.56, 19.49], [1.186, 4.537, 19.379], [7.742, 0.938, 23.546], [1.194, 9.683, 23.172], [5.184, 7.576, 18.188], [6.385, 7.864, 19.828], [7.02, 8.188, 14.856], [9.108, 0.935, 22.071], [5.3, 0.935, 23.6], [6.444, 6.186, 23.174], [7.4, 2.25, 19.549], [2.492, 7.935, 23.545], [2.194, 6.232, 19.351], [2.492, 0.937, 23.54], [8.917, 6.868, 17.535], [7.739, 4.436, 23.543], [3.858, 4.436, 22.071], [8.739, 3.243, 14.954], [7.743, 7.936, 23.547], [7.692, 9.686, 21.589], [0.129, 3.875, 14.626], [4.972, 2.685, 21.786], [2.443, 6.185, 21.588], [5.301, 7.938, 23.597], [4.304, 9.296, 13.814], [-0.281, 9.684, 21.785], [5.883, 3.335, 16.396], [3.86, 0.935, 22.069], [6.446, 9.685, 23.176], [4.971, 6.187, 21.783], [4.424, 3.095, 14.585], [10.051, 3.699, 18.177], [0.505, 7.902, 13.405], [0.558, 1.282, 11.688], [1.656, 9.694, 14.271], [2.389, 8.163, 16.108], [6.908, 3.297, 9.698], [5.591, 10.015, 15.539], [8.904, 8.0, 19.944], [3.52, 0.866, 15.202], [1.033, 1.988, 18.335], [10.138, 0.342, 14.452], [5.105, 7.166, 14.244], [8.83, 0.752, 19.978], [5.644, 5.082, 13.251]]}, "run_times": ["melt and quench of 2 cells with the learned potential PET-MAD, 64 runs (159 atoms): 2,047 to 5,089 s each on 4 vCPUs (AMD EPYC, Intel Xeon).", "r²SCAN relaxation, 128 runs (159 atoms): 94 to 1,174 s each on 16 vCPUs (AMD EPYC, Intel Xeon).", "HSE06 single point, 4 runs (159 atoms): 416 to 817 s each on 16 vCPUs (AMD EPYC, Intel Xeon)."]}